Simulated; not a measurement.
{"formula": "Rh2FeGa", "space_group": "Fm-3m", "property": "phonon-limited electrical resistivity", "method": {"name": "Harmonic phonons and their coupling to each spin's electrons by linear response in PBEsol, without spin–orbit coupling, and then the Boltzmann equation with the spins held in the ground state's order, whose result our own script scales to the converged plasma energies", "program": "dft", "known_error": "It leaves out magnons and disorder of the spins, and in our tests it gave 0.24 to 0.79 times the measured resistivities of seven magnets that are ordered at 300 K, and Fe's current a polarisation of 21%, against 77% measured in a film (arXiv:2412.20531)."}, "notes": ["The mesh of phonons stands for a supercell 13 Å wide.", "The current is shared between the spins by Ziman's formula, as if only phonons scattered, and no collision flipped a spin.", "Magnons and disorder of the spins are left out. They add to the resistivity and mix the two spins' currents, the more so the nearer the ordering temperature is, which isn't calculated here.", "A magnet's phonons are interpolated plainly, with no correction from the mesh for the Fermi surface, which can put λ a fifth or more off.", "These numbers are for spins that are held in order, which can itself make directions differ. If the real crystal orders only below 300 K, or not at all, then at 300 K its current isn't polarised, and any disordered moments may scatter more than the phonons do.", "It's in PBEsol since we don't run r²SCAN's linear response on magnets.", "The remaining notes are on the crystal's structure and ground state.", "r²SCAN can give a metal moments that are too large, or that the real one lacks, and can choose the wrong order."], "caution": "Some of these results are doubtful; see the notes after them.", "values": {"resistivity_300K_microohm_cm": 6.9, "current_weighted_mean_free_path_300K_nm": 45, "currents_spin_polarisation_towards_the_majority_percent": 97, "carriers_by_spin": {"majority": {"plasma_energy_eV": 4.0, "states_at_fermi_level_per_eV_per_atom": 0.083, "electron_phonon_coupling_lambda": 0.1, "transport_electron_phonon_coupling": 0.1}, "minority": {"plasma_energy_eV": 1.9, "states_at_fermi_level_per_eV_per_atom": 1.3, "electron_phonon_coupling_lambda": 1.34, "transport_electron_phonon_coupling": 1.39}}}, "structure": {"cell": {"a": 5.987}, "sites": [["Rh", "8c", 0.25, 0.25, 0.25], ["Fe", "4a", 0, 0, 0], ["Ga", "4b", 0.5, 0.5, 0.5]], "relaxed_in": "r²SCAN", "starting_structure": "a calculated one from the Open Quantum Materials Database"}, "ground_state": {"method": "r²SCAN", "program": "dft", "energy_above_hull_meV_per_atom": 0, "magnetic_order": "ferromagnetic"}, "notes_on_the_results": {"notes": ["The values aren't for the structure given, but for the one to which it relaxes again in PBEsol, where its volume is 1.9% smaller. The moments within its atoms' spheres are 9% below the ground state's, and its net moment is 4.22 μB per formula unit, against the ground state's 4.49.", "Any mean free path isn't scaled to the converged plasma energies, and its convergence wasn't checked. With an eighth of the points on the mesh for the Fermi surface, the resistivity differs by 2%. For any spin that carries much of the current, the full mesh's density of states is within 3% of the converged one. The phonons' own mesh wasn't refined. The phonons were calculated directly at none of the wavevectors that would double the primitive cell, so an instability there could be missed."]}, "run_times": {"this_property": ["PBEsol single point (4 atoms, 6×6×6 k-mesh, spin-polarised): 5 s on 4 vCPUs (Intel Xeon).", "PBEsol relaxation, 2 runs (4 atoms, spin-polarised): 9 s (9×9×9 k-mesh, 5 steps) and 30 s (16×16×16 k-mesh, 4 steps) on 4 vCPUs (Intel Xeon).", "PBEsol DFPT electron–phonon coupling with its ground state and Boltzmann resistivity (4 atoms, 9×9×9 k-mesh, 3×3×3 q-mesh, 24×24×24 fine k- and q-mesh, spin-polarised): 7.9 min on 16 vCPUs (Intel Xeon).", "Together these used 2.2 vCPU-hours."]}}